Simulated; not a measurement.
{"formula": "WO3N2H4", "space_group": "P3_221", "property": "large polarons", "method": {"name": "r²SCAN+U+rVV10 (U = 3 eV on W), by Fröhlich's model and Feynman's solution of it, from the band masses, the Born charges and the vibrations at Γ, with the response to a field in r²SCAN+U (U = 3 eV on W)", "program": "dft", "known_error": "In our tests on six simple semiconductors and halides, the electrons' coupling lay within 20% of the value that follows from measurements in five (listed by Devreese, arXiv:cond-mat/0004497) and was half of it in CuCl (whose measured phonon we took from memory), and holes, edges of d or f bands and compounds of Pb, Bi or Po weren't tested."}, "notes": ["Spin–orbit coupling is left out. Where an edge is made of the levels of W, other than s levels, it can change that carrier's mass severalfold, and the other values change with the mass.", "Masses are in electron masses, at the polar phonons' energy from each band edge, and α is the Fröhlich coupling. The model leaves out short-range forces, which can trap a carrier whatever its α.", "Here k is in the reciprocal vectors of the cell that is given.", "The remaining notes are on the crystal's structure and ground state.", "In our tests on oxides, the gap in r²SCAN with a U missed measured ones by 0.5 eV on average, and was about as often too wide as too narrow.", "With spin–orbit coupling a gap in r²SCAN+U+rVV10 is usually too narrow, so it needn't be nearer the real one than the gap without."], "caution": "Some of these results are doubtful; see the notes after them.", "values": {"electron_frohlich_coupling": null, "electron_polaron_binding_meV": null, "electron_polaron_mass_m_e": null, "hole_frohlich_coupling": null, "hole_polaron_binding_meV": null, "hole_polaron_mass_m_e": null, "mean_longitudinal_polar_phonon_meV": null}, "structure": {"cell": {"a": 5.749, "c": 9.195}, "sites": [["W", "3a", 0.1915, 0, "2/3"], ["O", "3b", 0.7995, 0, "1/6"], ["O", "6c", 0.2378, 0.4936, 0.2527], ["N", "6c", 0.006, 0.2567, 0.7547], ["H", "6c", 0.1242, 0.4512, 0.7199], ["H", "6c", 0.184, 0.3883, 0.9457]], "relaxed_in": "r²SCAN+U+rVV10 (U = 3 eV on W)", "starting_structure": "a measured one from the Crystallography Open Database"}, "ground_state": {"method": "r²SCAN+U+rVV10", "program": "dft", "energy_above_hull_meV_per_atom": 101, "magnetic_order": "none"}, "notes_on_the_results": {"notes": ["A polar vibration is so soft that the coupling depends on small errors in the forces. The lowest polar one lies at 8i cm⁻¹, and its kinetic energy is 36% N, 34% O and 21% W. Adding (2.5 meV)² to the square of each vibration's energy changes the coupling by more than our limit of 8%.", "ε∞ is 3.58 and ε₀ is too large to be sure of, and 1/ε∞ − 1/ε₀, as a mean over directions, is 0.276. The longitudinal polar modes that screen most lie between 1 and 113 meV. One mean stands for them only roughly. Of all this, only ε∞ counts as a value.", "Electrons, at a point near k = (0.27, 0.35, 0.24): the conductivity mass is 1.8, and α uses ⟨√m⟩² = 3.0. Summed over the polar modes, α is 23.38, and with a mean phonon of 12 meV the length √(ħ/2mω) is 10.5 Å. The polaron is bound by 706 meV, and its mass is 110000. With the band's anisotropy, the coupling is taken to add to the polaron's mass as α = 42.45 would in a round band. By direction and band, the masses run from about 0.65 to 12 or more, so one mass stands for them only roughly. The polaron's binding and mass are unsure, since so strongly coupled a carrier may well trap itself and hop, which a large polaron's model doesn't describe. None of these numbers for the electrons counts as a value, since they rest on that soft vibration.", "Holes, at Γ: the conductivity mass is 2.0, and α uses ⟨√m⟩² = 2.0. Summed over the polar modes, α is 18.26, and with a mean phonon of 13 meV the length √(ħ/2mω) is 12.2 Å. The polaron is bound by 494 meV, and its mass is 4400. The polaron's binding and mass are unsure, since so strongly coupled a carrier may well trap itself and hop, which a large polaron's model doesn't describe. None of these numbers for the holes counts as a value, since they rest on that soft vibration.", "The lowest vibration at Γ, at 8i cm⁻¹, is too near zero to tell whether the crystal would distort."]}, "run_times": {"this_property": ["r²SCAN+U+rVV10 finite-difference Γ-point phonons with their ground state (30 atoms, 48 k-points): 4.1 min on 16 vCPUs (Intel Xeon).", "r²SCAN+U DFPT permittivity and Born charges with their ground state (30 atoms, 48 k-points, further k-points of its own for the field's response): 24 s on 16 vCPUs (AMD EPYC).", "r²SCAN+U+rVV10 single point with band energies, 4 runs (30 atoms, 196 k-points): from 9 s (bands at 1 k-point) to 22 s (bands at 393 k-points) on 16 vCPUs, summing to 65 s.", "Together these used 89 vCPU-minutes."]}}